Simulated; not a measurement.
{"material": "amorphous Zr₀.₆La₀.₄O₁.₈ on Ga₂AsSb", "family": "amorphous insulators on silicon, germanium and other cubic channels", "design": {"channel": "Ga2AsSb", "host": "Zr", "guest": "La", "share": 0.4, "nitrogen": 0}, "what": "one periodic stack of amorphous Zr₀.₆La₀.₄O₁.₈ and Ga₂AsSb(001), with two interfaces", "formula": "Ga48La20Zr30As20O102Sb20", "method": "A stack is periodic, with two abrupt interfaces on Ga₂AsSb(001), and has no native oxide, interlayer, hydrogen or fixed charge. Both of the channel's faces end in Ga. The insulator has just enough extra anions to take the electrons of the faces' cut bonds. The channel is an unstrained, ordered cell of eight atoms, and not a random alloy. The insulator was melted and quenched between the faces by the learned potential PET-MAD, with every mass set to 25 u, under restraints that keep the channel whole, its back bonds free of anions, the anions apart and the film unpolarised. Then r²SCAN relaxed it for up to about eight steps at one k-point, with the channel's inner planes held, and lined up the two sides by the potentials at their atoms. The insulator's edges are medians over 6 cells of the glass alone, which PET-MAD quenched and r²SCAN relaxed. They are from PBE0 with 1/ε∞ of exact exchange, in one snapshot of PET-MAD's zero-point and 300 K vibrations. The channel's edges are HSE06's at r²SCAN's lattice, with the valence edge raised as spin–orbit coupling raises r²SCAN's. The code is our DFT code, but for the channel's lattice and spin–orbit shift and the glass's ε∞, which are VASP's.", "check_against_measurements": {"summary": "This method failed its check, against internal photoemission from one group on 12 channels and photoemission from seven groups on silicon. Between channels, a change in the insulator's conduction edge over the channel's valence edge was 0.68 eV off (root mean square), where 0.5 was allowed and predicting no change gives 0.70. A change of insulator was 0.69 eV off for electrons, against 0.64, and 0.87 for holes, against 0.92. Without silica, both were about twice as far off as predicting no change. Against internal photoemission, the conduction edges of insulators other than silica lay 0.5 eV too low on silicon, on average, and 0.5 eV too high on germanium. Barriers for holes were 0.7 eV too high on average, and Al₂O₃'s and HfO₂'s on silicon 0.9 to 2.3 eV too high. Nine of the alloy channels weren't compared, SiGe among them. The channel's gap, which the barrier for electrons subtracts, is unchecked, as are the density, the permittivity and the bonds.", "properties": {}}, "caveats": ["The potential feels no long-range field, and it sets where the ions near the interface end up, and so the interface's dipole. Melting eight pairs again in r²SCAN moved their mean barriers by up to 0.7 eV, and the standard errors leave that out.", "A stack has a gap if r²SCAN gives it over 0.3 eV at its one k-point. The others are averaged in, and the mean is unsound if they are the majority.", "By our own rule, a cell is partly crystallised if its cations' strongest Bragg peak is over half a perfect crystal's. Glassy ones have 0.15 to 0.4 of it, and some lie between.", "The hybrid's gaps of these glasses can miss those of real films by about 2 eV either way. Silica's is 9.9 eV against a measured 8.9 (Afanas'ev and Stesmans, 2000)."], "this_stack": {"electron_barrier_ev": 2.452, "hole_barrier_ev": 2.676, "r2scan_gap_at_one_k_point_ev": 1.28}, "mean_of_all_stacks": {"electron_barrier_ev": 2.282, "hole_barrier_ev": 2.845, "percent_with_a_gap": 90.0}, "partly_crystallised": false, "strongest_bragg_peak_of_the_cations": 0.258, "mean_atom_of_the_channel_faces": {"bonds_to_insulator_anions": 2.0, "bonds_to_insulator_cations": 0.0, "bonds_along_the_face": 0.0, "share_with_under_four_bonds": 0.062}, "largest_force_left_ev_angstrom": 0.437, "quench_ps": 14.4, "structure_from_learned_potential": {"lattice_angstrom": [[11.814, 0.0, 0.0], [0.0, 11.814, 0.0], [0.0, 0.0, 32.621]], "sites_fractional": [["Ga", 0.0059, 0.9869, 0.4539], ["Ga", 0.2915, 0.2779, 0.4518], ["Ga", 0.0175, 0.5087, 0.4541], ["Ga", 0.2015, 0.7292, 0.4558], ["Ga", 0.5276, 0.9791, 0.4599], ["Ga", 0.7473, 0.2784, 0.4537], ["Ga", 0.4861, 0.4896, 0.4572], ["Ga", 0.7881, 0.8132, 0.4479], ["As", 0.1363, 0.3778, 0.4111], ["Sb", 0.3886, 0.1122, 0.4114], ["As", 0.124, 0.874, 0.4064], ["Sb", 0.3718, 0.6348, 0.4133], ["As", 0.6222, 0.3857, 0.4076], ["Sb", 0.8799, 0.1359, 0.4135], ["As", 0.6378, 0.8876, 0.4043], ["Sb", 0.8744, 0.6282, 0.4086], ["Ga", 0.0149, 0.2544, 0.3644], ["Ga", 0.2445, 0.0006, 0.3632], ["Ga", 0.0089, 0.7504, 0.3616], ["Ga", 0.2469, 0.5065, 0.3639], ["Ga", 0.5101, 0.2466, 0.3634], ["Ga", 0.7493, 0.0141, 0.3614], ["Ga", 0.5121, 0.7517, 0.3639], ["Ga", 0.7416, 0.5037, 0.3618], ["As", 0.125, 0.125, 0.3169], ["Sb", 0.375, 0.375, 0.3169], ["As", 0.125, 0.625, 0.3169], ["Sb", 0.375, 0.875, 0.3169], ["As", 0.625, 0.125, 0.3169], ["Sb", 0.875, 0.375, 0.3169], ["As", 0.625, 0.625, 0.3169], ["Sb", 0.875, 0.875, 0.3169], ["Ga", 0.0087, 0.0, 0.2716], ["Ga", 0.2413, 0.25, 0.2716], ["Ga", 0.0087, 0.5, 0.2716], ["Ga", 0.2413, 0.75, 0.2716], ["Ga", 0.5087, 0.0, 0.2716], ["Ga", 0.7413, 0.25, 0.2716], ["Ga", 0.5087, 0.5, 0.2716], ["Ga", 0.7413, 0.75, 0.2716], ["As", 0.125, 0.375, 0.2263], ["Sb", 0.375, 0.125, 0.2263], ["As", 0.125, 0.875, 0.2263], ["Sb", 0.375, 0.625, 0.2263], ["As", 0.625, 0.375, 0.2263], ["Sb", 0.875, 0.125, 0.2263], ["As", 0.625, 0.875, 0.2263], ["Sb", 0.875, 0.625, 0.2263], ["Ga", 0.0087, 0.25, 0.1811], ["Ga", 0.2413, 0.0, 0.1811], ["Ga", 0.0087, 0.75, 0.1811], ["Ga", 0.2413, 0.5, 0.1811], ["Ga", 0.5087, 0.25, 0.1811], ["Ga", 0.7413, 0.0, 0.1811], ["Ga", 0.5087, 0.75, 0.1811], ["Ga", 0.7413, 0.5, 0.1811], ["As", 0.125, 0.125, 0.1358], ["Sb", 0.375, 0.375, 0.1358], ["As", 0.125, 0.625, 0.1358], ["Sb", 0.375, 0.875, 0.1358], ["As", 0.625, 0.125, 0.1358], ["Sb", 0.875, 0.375, 0.1358], ["As", 0.625, 0.625, 0.1358], ["Sb", 0.875, 0.875, 0.1358], ["Ga", 0.0175, 0.995, 0.0922], ["Ga", 0.2503, 0.2368, 0.0902], ["Ga", 0.013, 0.5042, 0.0895], ["Ga", 0.2419, 0.7462, 0.0892], ["Ga", 0.5155, 0.9963, 0.0879], ["Ga", 0.7376, 0.2475, 0.093], ["Ga", 0.504, 0.5069, 0.091], ["Ga", 0.7393, 0.7501, 0.0878], ["As", 0.1317, 0.3642, 0.0492], ["Sb", 0.3902, 0.1235, 0.0371], ["As", 0.1418, 0.8872, 0.0443], ["Sb", 0.3687, 0.6186, 0.0399], ["As", 0.6254, 0.3789, 0.051], ["Sb", 0.8575, 0.1001, 0.0527], ["As", 0.6308, 0.876, 0.0413], ["Sb", 0.8889, 0.6376, 0.0396], ["Ga", 0.9849, 0.2438, 0.0182], ["Ga", 0.3071, 0.9586, 0.9892], ["Ga", 0.9985, 0.8065, 0.998], ["Ga", 0.275, 0.442, 0.9999], ["Ga", 0.5131, 0.2826, 0.997], ["Ga", 0.777, 0.9976, 0.9859], ["Ga", 0.5013, 0.7604, 0.9982], ["Ga", 0.7796, 0.4625, 0.011], ["O", 0.941, 0.4764, 0.5029], ["O", 0.468, 0.0627, 0.9114], ["O", 0.2774, 0.7993, 0.8782], ["O", 0.133, 0.3804, 0.7863], ["O", 0.1297, 0.6259, 0.8864], ["Zr", 0.212, 0.7165, 0.9243], ["Zr", 0.8811, 0.7414, 0.7799], ["O", 0.9607, 0.505, 0.5937], ["O", 0.5117, 0.5106, 0.7207], ["La", 0.7034, 0.5583, 0.7162], ["O", 0.064, 0.0315, 0.5048], ["O", 0.547, 0.4926, 0.8965], ["O", 0.0374, 0.4391, 0.715], ["Zr", 0.0966, 0.3114, 0.9276], ["O", 0.9848, 0.9907, 0.8886], ["O", 0.993, 0.0454, 0.601], ["Zr", 0.0615, 0.0183, 0.94], ["O", 0.717, 0.2365, 0.886], ["Zr", 0.9507, 0.3987, 0.7698], ["O", 0.9584, 0.2287, 0.7479], ["O", 0.7074, 0.863, 0.6414], ["O", 0.6761, 0.9488, 0.9437], ["O", 0.8397, 0.661, 0.9196], ["O", 0.093, 0.8185, 0.951], ["O", 0.6074, 0.232, 0.9568], ["O", 0.4604, 0.7162, 0.8317], ["O", 0.7219, 0.3096, 0.5063], ["Zr", 0.9235, 0.0574, 0.7495], ["Zr", 0.5317, 0.2625, 0.635], ["Zr", 0.7853, 0.2939, 0.9407], ["Zr", 0.2426, 0.3275, 0.8311], ["O", 0.1126, 0.7119, 0.5689], ["La", 0.4087, 0.0949, 0.7818], ["O", 0.8294, 0.7273, 0.7127], ["O", 0.0268, 0.784, 0.7492], ["La", 0.6997, 0.9035, 0.713], ["La", 0.4312, 0.7732, 0.7495], ["O", 0.3572, 0.9084, 0.654], ["O", 0.934, 0.8131, 0.6243], ["O", 0.2758, 0.9773, 0.5611], ["O", 0.1466, 0.2287, 0.5777], ["O", 0.7085, 0.6766, 0.7825], ["O", 0.7523, 0.0939, 0.7371], ["O", 0.3913, 0.3521, 0.6489], ["O", 0.4806, 0.8593, 0.4948], ["La", 0.7928, 0.2515, 0.6932], ["O", 0.107, 0.62, 0.4795], ["O", 0.6456, 0.7342, 0.8792], ["O", 0.395, 0.7015, 0.5719], ["Zr", 0.3941, 0.5185, 0.672], ["O", 0.1819, 0.7103, 0.8076], ["O", 0.1783, 0.4578, 0.556], ["O", 0.9053, 0.746, 0.8405], ["Zr", 0.2689, 0.3722, 0.5974], ["O", 0.7681, 0.1198, 0.6398], ["O", 0.4292, 0.4234, 0.5679], ["O", 0.2371, 0.0916, 0.6375], ["Zr", 0.3965, 0.4438, 0.9101], ["O", 0.3332, 0.6763, 0.69], ["Zr", 0.622, 0.6232, 0.8304], ["O", 0.3565, 0.9881, 0.846], ["O", 0.554, 0.5462, 0.5042], ["O", 0.525, 0.5818, 0.6321], ["O", 0.8701, 0.337, 0.9976], ["Zr", 0.6422, 0.8859, 0.5385], ["La", 0.522, 0.7869, 0.6346], ["O", 0.6353, 0.3384, 0.6726], ["O", 0.5878, 0.1705, 0.8043], ["La", 0.1749, 0.9011, 0.8128], ["O", 0.6645, 0.9857, 0.8625], ["Zr", 0.6805, 0.5961, 0.9227], ["Zr", 0.1839, 0.1084, 0.5378], ["O", 0.9347, 0.3457, 0.9164], ["O", 0.7839, 0.4009, 0.7522], ["Zr", 0.3621, 0.838, 0.5364], ["Zr", 0.2345, 0.9968, 0.6925], ["La", 0.9459, 0.5521, 0.8649], ["O", 0.2936, 0.4557, 0.7203], ["O", 0.8984, 0.9573, 0.6925], ["O", 0.6297, 0.7291, 0.5706], ["O", 0.4114, 0.3605, 0.4736], ["O", 0.086, 0.1065, 0.6932], ["La", 0.1484, 0.6042, 0.7436], ["Zr", 0.9776, 0.7975, 0.6868], ["Zr", 0.3879, 0.0414, 0.6116], ["Zr", 0.6362, 0.0966, 0.914], ["O", 0.7058, 0.7794, 0.4943], ["O", 0.8019, 0.1248, 0.9494], ["La", 0.7045, 0.3328, 0.8228], ["Zr", 0.072, 0.1714, 0.6333], ["O", 0.7906, 0.9321, 0.5639], ["Zr", 0.4213, 0.4581, 0.7688], ["La", 0.9855, 0.8573, 0.5469], ["O", 0.4097, 0.3854, 0.973], ["La", 0.7553, 0.5867, 0.5054], ["O", 0.909, 0.8785, 0.4746], ["O", 0.9134, 0.9222, 0.9706], ["O", 0.2717, 0.1946, 0.4995], ["O", 0.2292, 0.1569, 0.8297], ["O", 0.9358, 0.2925, 0.639], ["Zr", 0.3031, 0.6426, 0.842], ["Zr", 0.6896, 0.0359, 0.8023], ["La", 0.824, 0.847, 0.8953], ["O", 0.0581, 0.6363, 0.671], ["Zr", 0.8359, 0.978, 0.6243], ["O", 0.2335, 0.8149, 0.5001], ["Zr", 0.3085, 0.1062, 0.8886], ["O", 0.8364, 0.5055, 0.6631], ["O", 0.3408, 0.6024, 0.7788], ["O", 0.2892, 0.9167, 0.7524], ["O", 0.6259, 0.2735, 0.5835], ["La", 0.2138, 0.7209, 0.6312], ["O", 0.3419, 0.2785, 0.8887], ["O", 0.2687, 0.5287, 0.6279], ["O", 0.2388, 0.0037, 0.9393], ["O", 0.4945, 0.9267, 0.5769], ["O", 0.5074, 0.1017, 0.6492], ["O", 0.3111, 0.1284, 0.7224], ["O", 0.7242, 0.4557, 0.9567], ["O", 0.3858, 0.8358, 0.966], ["O", 0.6038, 0.0424, 0.5038], ["Zr", 0.0015, 0.4613, 0.654], ["La", 0.1915, 0.2853, 0.7214], ["Zr", 0.5194, 0.5655, 0.5682], ["O", 0.0422, 0.0296, 0.792], ["O", 0.704, 0.5095, 0.5699], ["O", 0.8906, 0.6814, 0.5452], ["O", 0.8339, 0.1242, 0.8108], ["O", 0.5716, 0.7543, 0.704], ["O", 0.7416, 0.527, 0.859], ["La", 0.4819, 0.8558, 0.8905], ["O", 0.5863, 0.6872, 0.9598], ["O", 0.819, 0.9096, 0.7759], ["La", 0.8022, 0.3404, 0.5767], ["O", 0.3464, 0.608, 0.9122], ["O", 0.1331, 0.1533, 0.9023], ["La", 0.5099, 0.2524, 0.5274], ["O", 0.5603, 0.947, 0.7692], ["O", 0.0491, 0.1776, 0.9711], ["Zr", 0.0544, 0.565, 0.545], ["O", 0.1491, 0.3367, 0.6476], ["O", 0.1357, 0.8607, 0.6777], ["O", 0.9574, 0.5729, 0.7841], ["O", 0.3937, 0.1979, 0.5825], ["La", 0.8054, 0.6615, 0.6099], ["O", 0.9051, 0.3593, 0.8274], ["O", 0.112, 0.359, 0.8695], ["O", 0.5651, 0.4775, 0.8029], ["O", 0.2005, 0.4337, 0.9497], ["O", 0.3369, 0.4712, 0.8461], ["La", 0.9954, 0.1701, 0.8431], ["O", 0.3603, 0.3027, 0.782]]}, "structure_after_r2scan": {"lattice_angstrom": [[11.814, 0.0, 0.0], [0.0, 11.814, 0.0], [0.0, 0.0, 32.621]], "sites_fractional": [["Ga", 0.9943, 0.9811, 0.4552], ["Ga", 0.278, 0.2746, 0.4498], ["Ga", 0.0139, 0.5102, 0.4509], ["Ga", 0.1928, 0.7296, 0.4552], ["Ga", 0.5119, 0.9716, 0.4584], ["Ga", 0.7476, 0.2826, 0.455], ["Ga", 0.473, 0.485, 0.4578], ["Ga", 0.7758, 0.8024, 0.4503], ["As", 0.1314, 0.3783, 0.4092], ["Sb", 0.3808, 0.1105, 0.4102], ["As", 0.116, 0.8737, 0.4061], ["Sb", 0.366, 0.635, 0.4138], ["As", 0.6175, 0.3851, 0.4084], ["Sb", 0.876, 0.1355, 0.4145], ["As", 0.6324, 0.8843, 0.405], ["Sb", 0.8686, 0.6294, 0.4078], ["Ga", 0.0117, 0.2519, 0.364], ["Ga", 0.2394, 0.9974, 0.3628], ["Ga", 0.0061, 0.7487, 0.3611], ["Ga", 0.2462, 0.5066, 0.3634], ["Ga", 0.5081, 0.2442, 0.3635], ["Ga", 0.7465, 0.012, 0.3624], ["Ga", 0.5093, 0.7491, 0.3642], ["Ga", 0.7389, 0.5014, 0.3619], ["As", 0.125, 0.125, 0.3169], ["Sb", 0.375, 0.375, 0.3169], ["As", 0.125, 0.625, 0.3169], ["Sb", 0.375, 0.875, 0.3169], ["As", 0.625, 0.125, 0.3169], ["Sb", 0.875, 0.375, 0.3169], ["As", 0.625, 0.625, 0.3169], ["Sb", 0.875, 0.875, 0.3169], ["Ga", 0.0087, 0.0, 0.2716], ["Ga", 0.2413, 0.25, 0.2716], ["Ga", 0.0087, 0.5, 0.2716], ["Ga", 0.2413, 0.75, 0.2716], ["Ga", 0.5087, 0.0, 0.2716], ["Ga", 0.7413, 0.25, 0.2716], ["Ga", 0.5087, 0.5, 0.2716], ["Ga", 0.7413, 0.75, 0.2716], ["As", 0.125, 0.375, 0.2263], ["Sb", 0.375, 0.125, 0.2263], ["As", 0.125, 0.875, 0.2263], ["Sb", 0.375, 0.625, 0.2263], ["As", 0.625, 0.375, 0.2263], ["Sb", 0.875, 0.125, 0.2263], ["As", 0.625, 0.875, 0.2263], ["Sb", 0.875, 0.625, 0.2263], ["Ga", 0.0087, 0.25, 0.1811], ["Ga", 0.2413, 0.0, 0.1811], ["Ga", 0.0087, 0.75, 0.1811], ["Ga", 0.2413, 0.5, 0.1811], ["Ga", 0.5087, 0.25, 0.1811], ["Ga", 0.7413, 0.0, 0.1811], ["Ga", 0.5087, 0.75, 0.1811], ["Ga", 0.7413, 0.5, 0.1811], ["As", 0.125, 0.125, 0.1358], ["Sb", 0.375, 0.375, 0.1358], ["As", 0.125, 0.625, 0.1358], ["Sb", 0.375, 0.875, 0.1358], ["As", 0.625, 0.125, 0.1358], ["Sb", 0.875, 0.375, 0.1358], ["As", 0.625, 0.625, 0.1358], ["Sb", 0.875, 0.875, 0.1358], ["Ga", 0.0158, 0.9961, 0.0916], ["Ga", 0.2486, 0.2378, 0.0894], ["Ga", 0.0116, 0.5072, 0.0888], ["Ga", 0.2425, 0.7447, 0.0885], ["Ga", 0.5141, 0.9974, 0.0875], ["Ga", 0.7362, 0.2482, 0.0924], ["Ga", 0.5026, 0.5085, 0.0906], ["Ga", 0.7376, 0.7512, 0.0876], ["As", 0.1317, 0.3683, 0.0485], ["Sb", 0.3873, 0.1247, 0.0366], ["As", 0.1427, 0.8888, 0.0443], ["Sb", 0.3695, 0.6194, 0.0382], ["As", 0.6233, 0.3799, 0.0507], ["Sb", 0.8581, 0.1042, 0.0505], ["As", 0.6319, 0.8797, 0.0418], ["Sb", 0.8863, 0.6402, 0.0382], ["Ga", 0.9852, 0.2512, 0.0165], ["Ga", 0.301, 0.96, 0.9886], ["Ga", 0.9996, 0.8107, 0.9976], ["Ga", 0.2769, 0.4412, 0.9979], ["Ga", 0.5136, 0.2814, 0.9964], ["Ga", 0.7871, 0.0128, 0.9815], ["Ga", 0.5015, 0.7671, 0.9979], ["Ga", 0.7751, 0.4646, 0.0098], ["O", 0.9361, 0.474, 0.4984], ["O", 0.4639, 0.0676, 0.9096], ["O", 0.2643, 0.7934, 0.878], ["O", 0.105, 0.3303, 0.785], ["O", 0.1217, 0.617, 0.8807], ["Zr", 0.1986, 0.702, 0.9219], ["Zr", 0.8715, 0.7391, 0.7786], ["O", 0.9464, 0.4979, 0.5938], ["O", 0.4967, 0.4826, 0.7163], ["La", 0.6817, 0.5599, 0.7163], ["O", 0.0499, 0.0267, 0.5061], ["O", 0.5374, 0.4961, 0.894], ["O", 0.0336, 0.4435, 0.7146], ["Zr", 0.0898, 0.3181, 0.925], ["O", 0.9982, 0.9768, 0.8833], ["O", 0.968, 0.0372, 0.602], ["Zr", 0.0552, 0.0256, 0.9363], ["O", 0.7001, 0.2462, 0.8863], ["Zr", 0.9364, 0.3952, 0.7649], ["O", 0.9237, 0.2287, 0.7395], ["O", 0.6727, 0.8796, 0.6436], ["O", 0.6804, 0.9571, 0.9442], ["O", 0.8313, 0.6618, 0.918], ["O", 0.093, 0.8069, 0.9518], ["O", 0.6172, 0.2205, 0.9611], ["O", 0.4504, 0.7162, 0.8314], ["O", 0.7269, 0.3299, 0.506], ["Zr", 0.9167, 0.0583, 0.7415], ["Zr", 0.4927, 0.2779, 0.625], ["Zr", 0.7828, 0.2976, 0.9391], ["Zr", 0.2318, 0.3211, 0.8283], ["O", 0.0905, 0.7089, 0.5662], ["La", 0.3943, 0.0917, 0.781], ["O", 0.8126, 0.7246, 0.7109], ["O", 0.0099, 0.7849, 0.7453], ["La", 0.6847, 0.8897, 0.7156], ["La", 0.4114, 0.7799, 0.7515], ["O", 0.341, 0.9134, 0.6564], ["O", 0.9015, 0.8096, 0.6215], ["O", 0.2527, 0.9729, 0.562], ["O", 0.1118, 0.222, 0.5776], ["O", 0.6995, 0.6775, 0.782], ["O", 0.7359, 0.0851, 0.735], ["O", 0.3539, 0.345, 0.6536], ["O", 0.466, 0.8547, 0.4953], ["La", 0.7537, 0.2471, 0.693], ["O", 0.1017, 0.6179, 0.4779], ["O", 0.6377, 0.7357, 0.8781], ["O", 0.3723, 0.6992, 0.5722], ["Zr", 0.3704, 0.5169, 0.6713], ["O", 0.1754, 0.717, 0.8042], ["O", 0.1618, 0.4518, 0.5539], ["O", 0.9044, 0.7471, 0.8383], ["Zr", 0.2381, 0.3647, 0.5974], ["O", 0.7534, 0.1327, 0.6307], ["O", 0.4161, 0.4141, 0.5782], ["O", 0.2095, 0.0899, 0.6391], ["Zr", 0.3881, 0.442, 0.9075], ["O", 0.3095, 0.6739, 0.6891], ["Zr", 0.6115, 0.6234, 0.8297], ["O", 0.3465, 0.9818, 0.8471], ["O", 0.5317, 0.5417, 0.5061], ["O", 0.5007, 0.583, 0.6336], ["O", 0.8649, 0.3389, 0.9965], ["Zr", 0.6203, 0.8713, 0.5384], ["La", 0.4983, 0.7861, 0.6359], ["O", 0.6253, 0.3423, 0.6531], ["O", 0.5755, 0.1692, 0.8019], ["La", 0.1495, 0.9027, 0.8165], ["O", 0.6604, 0.9864, 0.8616], ["Zr", 0.6728, 0.5975, 0.9217], ["Zr", 0.1686, 0.1088, 0.538], ["O", 0.9285, 0.3618, 0.9148], ["O", 0.7666, 0.3993, 0.7491], ["Zr", 0.3436, 0.8369, 0.5368], ["Zr", 0.2126, 0.9899, 0.6943], ["La", 0.9365, 0.5437, 0.8618], ["O", 0.2742, 0.4616, 0.7224], ["O", 0.8749, 0.9549, 0.6876], ["O", 0.6074, 0.7277, 0.5734], ["O", 0.3976, 0.3557, 0.4725], ["O", 0.0606, 0.0938, 0.6958], ["La", 0.1371, 0.6147, 0.7388], ["Zr", 0.9574, 0.7948, 0.6825], ["Zr", 0.3618, 0.0411, 0.6125], ["Zr", 0.6322, 0.0979, 0.9121], ["O", 0.6902, 0.7666, 0.4954], ["O", 0.8185, 0.1285, 0.9415], ["La", 0.6925, 0.3305, 0.8211], ["Zr", 0.0438, 0.1615, 0.6336], ["O", 0.7648, 0.9302, 0.5626], ["Zr", 0.4094, 0.4565, 0.7675], ["La", 0.9621, 0.8543, 0.5474], ["O", 0.4099, 0.382, 0.9703], ["La", 0.7412, 0.5564, 0.5052], ["O", 0.8967, 0.8725, 0.4753], ["O", 0.9204, 0.9287, 0.9689], ["O", 0.2558, 0.1897, 0.4972], ["O", 0.2265, 0.1502, 0.8294], ["O", 0.911, 0.2881, 0.6438], ["Zr", 0.292, 0.6424, 0.8395], ["Zr", 0.6819, 0.0367, 0.8007], ["La", 0.8199, 0.845, 0.8927], ["O", 0.0339, 0.6363, 0.6676], ["Zr", 0.8044, 0.978, 0.6228], ["O", 0.2185, 0.8188, 0.4988], ["Zr", 0.3017, 0.106, 0.8877], ["O", 0.8179, 0.5044, 0.6637], ["O", 0.335, 0.6056, 0.7771], ["O", 0.2664, 0.9165, 0.7529], ["O", 0.5903, 0.2502, 0.5737], ["La", 0.1931, 0.7145, 0.6277], ["O", 0.3328, 0.2779, 0.886], ["O", 0.24, 0.5229, 0.6288], ["O", 0.2307, 0.0107, 0.9397], ["O", 0.4701, 0.9263, 0.5769], ["O", 0.4801, 0.1202, 0.6439], ["O", 0.2965, 0.1226, 0.721], ["O", 0.7146, 0.4571, 0.9563], ["O", 0.3903, 0.8465, 0.966], ["O", 0.5783, 0.0453, 0.502], ["Zr", 0.9807, 0.4555, 0.654], ["La", 0.1902, 0.2854, 0.7159], ["Zr", 0.5008, 0.5595, 0.5694], ["O", 0.0286, 0.0354, 0.7866], ["O", 0.6757, 0.5039, 0.5719], ["O", 0.871, 0.6653, 0.5439], ["O", 0.816, 0.1344, 0.8112], ["O", 0.5516, 0.7422, 0.7057], ["O", 0.7313, 0.5276, 0.8575], ["La", 0.4704, 0.8555, 0.8895], ["O", 0.5839, 0.6909, 0.9595], ["O", 0.8093, 0.9077, 0.7761], ["La", 0.7642, 0.3162, 0.5859], ["O", 0.3392, 0.6044, 0.9105], ["O", 0.1206, 0.1589, 0.8991], ["La", 0.4784, 0.2194, 0.5207], ["O", 0.5439, 0.9441, 0.7696], ["O", 0.0485, 0.1881, 0.9691], ["Zr", 0.0342, 0.5589, 0.5431], ["O", 0.1218, 0.3305, 0.6459], ["O", 0.1155, 0.8558, 0.6734], ["O", 0.9487, 0.5689, 0.7818], ["O", 0.3481, 0.1959, 0.5789], ["La", 0.7883, 0.6456, 0.6086], ["O", 0.8924, 0.3612, 0.8236], ["O", 0.1047, 0.366, 0.8667], ["O", 0.5564, 0.4814, 0.7991], ["O", 0.2, 0.4351, 0.948], ["O", 0.3244, 0.4693, 0.842], ["La", 0.9887, 0.1784, 0.8365], ["O", 0.3473, 0.301, 0.7792]]}, "definitions": "The barrier for holes is the channel's valence edge less the insulator's, and that for electrons is the insulator's conduction edge less the channel's. By our own rule, the glass's valence edge passes over one filled level for every 20 anions, which in oxides usually puts it 0.2 to 0.7 eV under the highest, and with nitrogen can put it further. Its conduction edge passes over up to as many empty levels that are spread over fewer than ten atoms.", "run_times": ["r²SCAN and HSE06 on the channel's crystal in our DFT code (8 atoms): 91 s on 16 vCPUs (AMD EPYC).", "melt, quench and vibrations of the glass with PET-MAD, 6 runs (98 atoms): 708 to 824 s each on 4 vCPUs (Intel Xeon).", "r²SCAN relaxation of the glass in our DFT code, 6 runs (98 atoms): 171 to 575 s each on 16 vCPUs (AMD EPYC, Intel Xeon).", "levels of the glass in our DFT code, once with HSE06 and twice with dielectric-dependent PBE0, 6 runs (98 atoms): 228 to 655 s each on 16 vCPUs (AMD EPYC, Intel Xeon).", "melt and quench of the insulator on the channel with PET-MAD, 10 runs (240 atoms): 626 to 1,362 s each on 16 vCPUs (AMD EPYC, Intel Xeon).", "r²SCAN relaxation of the stack in our DFT code, 10 runs (240 atoms): 309 to 673 s each on 16 vCPUs (AMD EPYC, Intel Xeon)."]}